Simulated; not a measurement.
{"formula": "Ag6Zn3Al2", "space_group": "R-3m", "property": "Bader charges", "method": {"name": "r²SCAN, with Bader's analysis of the density", "program": "our DFT code", "known_error": "In our tests on over 100 crystals, our DFT code's and VASP's mean charges of an element differed by 0.01 e in the median, and by about 0.3 e at most, in perchlorates, where our DFT code's match a calculation with all the electrons."}, "notes": ["Sites are numbered by element in the order of the structure's list, and are given only where an element's atoms differ by 0.05 e or more.", "A Bader charge is not an oxidation state: in a salt it's usually smaller, and in an alloy it also counts how the atoms share the space.", "Our own script averages the atoms' charges, and gives any maximum of the density on a bond between two like atoms of a non-metal or metalloid to those atoms.", "Electrons between the atoms, as in an electride, count as an atom's unless the density has a maximum there."], "structure": {"cell": {"a": 2.88, "c": 73.993}, "sites": [["Ag", "6c", 0, 0, 0.09], ["Ag", "6c", 0, 0, 0.183], ["Ag", "6c", 0, 0, 0.3633], ["Zn", "3a", 0, 0, 0], ["Zn", "6c", 0, 0, 0.2735], ["Al", "6c", 0, 0, 0.4537]], "relaxed_in": "r²SCAN", "starting_structure": "a calculated one from the Alexandria database"}, "values": {"mean_charges_e": {"Ag": -0.32, "Zn": 0.19, "Al": 0.69}, "charges_of_unlike_sites_e": {"Ag1": -0.42, "Ag2": -0.36, "Ag3": -0.19}, "mean_basin_volumes_Å3": {"Ag": 18.0, "Zn": 14.4, "Al": 12.9}}, "ground_state": {"method": "r²SCAN", "program": "our DFT code", "energy_above_hull_meV_per_atom": 39, "magnetic_order": "none"}, "run_times": {"this_property": ["Our DFT code, r²SCAN single point with Bader charges (11 atoms, 625 k-points): 35 s on 4 vCPUs (AMD EPYC)."]}}